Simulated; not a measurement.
{"formula": "Ti2NbGe6", "space_group": "C222", "property": "Bader charges", "method": {"name": "r²SCAN, with Bader's analysis of the density", "program": "our DFT code", "known_error": "In our tests on over 100 crystals, our DFT code's and VASP's mean charges of an element differed by 0.01 e in the median, and by about 0.3 e at most, in perchlorates, where our DFT code's match a calculation with all the electrons."}, "notes": ["A Bader charge is not an oxidation state: in a salt it's usually smaller, and in an alloy it also counts how the atoms share the space.", "Our own script averages the atoms' charges, and gives any maximum of the density on a bond between two like atoms of a non-metal or metalloid to those atoms.", "Electrons between the atoms, as in an electride, count as an atom's unless the density has a maximum there."], "structure": {"cell": {"a": 4.939, "b": 8.537, "c": 6.784}, "sites": [["Ti", "4k", 0.25, 0.25, 0.6673], ["Nb", "2a", 0, 0, 0], ["Ge", "4g", 0, 0.3333, 0], ["Ge", "8l", 0.2444, 0.417, 0.3352]], "relaxed_in": "r²SCAN", "starting_structure": "a calculated one from the Alexandria database"}, "values": {"mean_charges_e": {"Ti": 1.28, "Nb": 0.93, "Ge": -0.58}, "mean_basin_volumes_Å3": {"Ti": 10.6, "Nb": 14.8, "Ge": 17.8}}, "ground_state": {"method": "r²SCAN", "program": "our DFT code", "energy_above_hull_meV_per_atom": 35, "magnetic_order": "none"}, "run_times": {"this_property": ["Our DFT code, r²SCAN single point with Bader charges (9 atoms, 640 k-points): 54 s on 4 vCPUs (AMD EPYC)."]}}